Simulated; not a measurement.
{"formula": "Na4UTe5", "space_group": "I4/m", "property": "electric field gradients and quadrupole couplings", "method": {"name": "r²SCAN+rVV10", "program": "dft", "known_error": "In our tests on 74 crystals, none a known magnet or with a U, 83 quadrupole couplings lay typically 10% from the measured ones, but small ones can be far off, and in four salts with nearly degenerate d orbitals Fe's Mössbauer splittings were mostly 1.6 to 3 times too large."}, "notes": ["The gradients are for atoms at rest. Vzz is the tensor's principal value of largest size. A coupling is the size of eQVzz/h, for the isotope's tabulated quadrupole moment Q (Stone, IAEA, INDC(NDS)-0833, 2021). A site's number counts its element's sites in the structure's order.", "Spin–orbit coupling is left out, which can move the gradients at and beside U and Te. In our tests it moved some heavy elements' by next to nothing, and Bi's in Bi₂Se₃ by over half.", "The remaining notes are on the crystal's structure and ground state.", "A partly filled 5f shell has several states in r²SCAN, and a calculation can end in one that is up to 0.1 eV per atom above the lowest, with another gap and another ranking of the magnetic orders. In our tests, r²SCAN's volumes for metals with moments on uranium ran from 4% too small to 7% too large.", "DFT can miss strong correlation in the 5f bands of uranium, so the real states at the Fermi level may be quite different.", "r²SCAN+rVV10 can give a metal moments that are too large, or that the real one lacks, and can choose the wrong order."], "caution": "Some of these results are doubtful; see the notes after them.", "values": {"sites": {"Na": {"Vzz_1e21_V_per_m2": 0.47, "asymmetry": 0.6, "Vzz_axis": "at right angles to c (towards a neighbouring Te)", "isotope": "23Na", "quadrupole_coupling_size_MHz": 1.19, "highest_NQR_line_MHz": 0.629}, "U": {"Vzz_1e21_V_per_m2": null}, "Te1": {"Vzz_1e21_V_per_m2": 7.0, "asymmetry": 0.15}, "Te2": {"Vzz_1e21_V_per_m2": 18.3, "asymmetry": 0.21}}}, "structure": {"cell": {"a": 10.021, "c": 6.239}, "sites": [["Na", "8h", 0.1981, 0.4107, 0], ["U", "2a", 0, 0, 0], ["Te", "2b", 0, 0, 0.5], ["Te", "8h", 0.0919, 0.7208, 0]], "relaxed_in": "r²SCAN+rVV10", "starting_structure": "a calculated one from the Alexandria database"}, "ground_state": {"method": "r²SCAN+rVV10", "program": "dft", "energy_above_hull_meV_per_atom": 90, "magnetic_order": "antiferromagnetic"}, "notes_on_the_results": {"notes": ["In 10²¹ V/m², Vzz comes out as +27.5 (asymmetry 0.06) at U. That isn't given as a value, since the f shell may be partly filled, and this calculation can't be relied on for which of its orbitals are filled.", "At Te1 and Te2, a coarser mesh of k-points may change the gradient by up to a quarter, or by 0.04 × 10²¹ V/m² where it is small.", "The gradients are those of the magnetic state, whose order, uneven filling of the orbitals or slight distortion can give a site a gradient or an asymmetry that the structure's symmetry forbids. Where it makes a site's atoms differ, the largest is given. Vzz runs from +0.45 to +0.47 at Na. An NQR line leaves out the hyperfine field of that order, which would split it.", "The remaining notes are on the crystal's structure and ground state.", "The ground state's moments on uranium are the spins alone, without the orbital moments that spin–orbit coupling brings. The real moments on uranium, and their order, may be quite different, and in many such metals they vanish.", "In its magnetic order, a distortion strains the crystal by up to 0.4%, which is averaged out in the structure that is given."]}, "run_times": {"this_property": ["r²SCAN+rVV10 single point with electric field gradients, 2 runs (20 atoms, spin-polarised): 2.5 min (350 k-points) and 3.8 min (160 k-points) on 16 vCPUs."]}}